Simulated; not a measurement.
{"formula": "FeInF6", "space_group": "R-3", "property": "magnetocrystalline anisotropy and orbital moments", "method": {"name": "r²SCAN with spin–orbit coupling, in the projected form, by second variation", "program": "dft", "known_error": "On insulators with first-row d³ or high-spin d⁵ ions in our tests, it missed the measured anisotropy by up to 0.35 meV per magnetic atom. On eight of those in the DFT code, second variation missed by up to 0.13 meV, which was half of that crystal's measured value, and gave the wrong sign for one with a tiny anisotropy. r²SCAN has no unique form for spins that can tilt. On 60 random magnets with small cells, in the DFT code but with older PAW data and coarser k-meshes, the spin–orbit part in its multicollinear form, which we trust less, differed from the projected form's by a median of 21%, and had the other sign for 6. In the projected form, second variation came within 10% of self-consistent runs for 56 of the 58 of those that had both."}, "notes": ["These values belong to the calculated collinear order, which may well not be the real one, and another order would have others.", "The anisotropy is for 0 K, and includes the dipolar energy. We haven't tested the orbital moments against measurements.", "The remaining notes are on the crystal's structure and ground state.", "In our tests on five chlorides and bromides, the gap in r²SCAN with a U was up to 1.5 eV too narrow. We have tested no fluoride, whose gap may be several eV too narrow.", "r²SCAN+U can choose the wrong magnetic order, or give one to a crystal that really has none."], "caution": "Some of these results are doubtful; see the notes after them.", "values": {"anisotropy_constant_MJ_per_m3": 0.028, "anisotropy_energy_meV_per_magnetic_atom": 0.019, "easy_axis": "[−0.01 1 0]", "hard_axis": "[1 0.50 −0.35]", "direction_is_clear_of_the_known_error": false, "orbital_moments_μB": {"spins along [−0.01 1 0]": {"Fe": 0.011}, "spins along [1 0.52 0.29]": {"Fe": 0.01}}}, "structure": {"cell": {"a": 5.188, "c": 14.01}, "sites": [["Fe", "3a", 0, 0, 0], ["In", "3b", 0, 0, 0.5], ["F", "18f", 0.0138, 0.3813, 0.747]], "relaxed_in": "r²SCAN+U (U = 2.5 eV on Fe)", "starting_structure": "a calculated one, made by putting other elements into a structure from the Materials Project or the Crystallography Open Database and relaxing it with the learned potential PET-OMat"}, "ground_state": {"method": "r²SCAN+U", "program": "dft", "energy_above_hull_meV_per_atom": 7, "magnetic_order": "antiferromagnetic"}, "notes_on_the_results": {"notes": ["In the calculated order, spins are opposed in 2/3 of the Fe–Fe pairs at 5.19 Å and in 2/3 at 5.55 Å. The real crystal's pattern can be another.", "Spin–orbit coupling is added to the collinear state by second variation. In r²SCAN the spin moments within atomic spheres are Fe ±4.05, F ±0.09 μB. This calculation leaves out the U, so its moments and gap differ from the ground state's. Without spin–orbit coupling, and on a rough k-mesh, the gap is about 2.8 eV.", "The easiest direction comes out as [−0.01 1 0]. Spins along [1 0.52 0.29] cost 0.0191 meV per magnetic atom more, and along [1 0.50 −0.35], the hardest, 0.0564. The barrier between the first two is K = 0.0282 MJ/m³. K is less than semilocal functionals usually miss by in an insulator, so which direction is easier isn't settled. The order has less symmetry than the crystal, and this is for the domain whose spins are reversed by the shortest step along [110] and kept by that along b.", "In meV per magnetic atom, the energy along [1 0.52 0.29] less that along [−0.01 1 0] is made of +0.0093 from spin–orbit coupling in second variation and +0.0099 from the dipolar fields between the atoms (without a sample's shape). Half the change in each element's spin–orbit energy is Fe +0.0045, In +0.0025, F +0.0021. That splits what two elements cause together equally between them, and would add up to the first part if second order were exact.", "Orbital moments are means over a site's atoms, projected on orthogonalised (Löwdin) atomic orbitals, in second variation, and positive where parallel to the atom's spin.", "The dipolar part is summed over the spin density of the run without spin–orbit coupling. It leaves out each atom's field on itself, taking an atom to be all the points that lie nearest to it. With touching spheres as the atoms, it would be +0.0103 meV per magnetic atom, in place of +0.0099.", "In its projected form, r²SCAN sees the spin density only along the direction that is being tested, so a tilt of the spins away from that direction has no exchange field.", "The finest k-mesh has 384 points, with a smearing of 0.05 eV. The directions are compared by their free energies at that smearing. The PAW data and the cutoff, of 627 eV, are the defaults of the DFT code."]}, "run_times": {"this_property": ["r²SCAN single point (16 atoms, 48 k-points, spin-polarised): 28 s on 4 vCPUs (Intel Xeon).", "NumPy and SciPy, dipolar sum over the spin density: 13 s on 4 vCPUs (Intel Xeon).", "r²SCAN single point with force-theorem magnetic anisotropy, continued from the converged state, 2 runs (16 atoms, 48 k-points, spin-polarised): 2.5 min and 8.4 min (384-point k-mesh for the non-self-consistent bands) on 4 vCPUs (Intel Xeon).", "Together these used 46 vCPU-minutes."]}}